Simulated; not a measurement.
{"material": "amorphous Co₇₂Fe₁₈B₁₀", "nominal_atomic_percent": {"B": 10.0, "Co": 72.0, "Fe": 18.0}, "how_its_cells_were_made": "The learned potential PET-OMat-S 1.0 cooled 4 melts of about 100 atoms (starting temperature 2700 to 2900 K) at 78 to 230 K/ps, with its pressure corrected to DFT's, to 45% of their starting temperature, and then to 300 K in a few ps. VASP, in r²SCAN at one k-point, with collinear spin from a ferromagnetic start, then relaxed each glass's atoms and volume at 0 K. So fast a quench leaves more disorder than a real glass has, and the composition may really crystallise or unmix.", "cell": "Number 1 of 4. One cell's values scatter about the glass's.", "atoms_in_the_cell": {"B": 10, "Co": 72, "Fe": 18}, "structure": {"method": "A learned potential's quench, relaxed in r²SCAN by VASP.", "cubic_cell_side_angstrom": 10.199, "positions_angstrom": {"B": [[3.16, 5.48, 7.75], [9.59, 4.13, 6.66], [2.86, 0.32, 5.82], [6.19, 4.83, 9.24], [7.04, 7.06, 1.71], [8.28, 10.18, 0.43], [0.45, 0.52, 7.65], [1.9, 7.4, 4.2], [2.83, 6.75, 0.61], [4.3, 1.84, 0.81]], "Co": [[9.38, 6.03, 5.99], [0.75, 8.06, 2.54], [8.07, 6.33, 3.43], [6.22, 1.35, 6.68], [6.05, 3.68, 6.09], [6.11, 4.46, 3.79], [0.73, 2.46, 6.89], [2.02, 8.79, 6.7], [3.06, 7.29, 2.6], [5.79, 8.37, 8.74], [9.5, 9.21, 6.96], [8.1, 8.06, 5.25], [9.2, 9.26, 3.66], [6.96, 5.92, 5.48], [4.0, 2.08, 6.54], [0.64, 1.71, 9.28], [8.28, 2.61, 6.34], [0.21, 7.3, 7.72], [2.35, 9.46, 4.14], [4.47, 6.08, 9.54], [6.77, 2.78, 8.49], [5.83, 7.86, 6.0], [2.45, 4.94, 9.81], [7.16, 9.47, 7.11], [4.6, 4.03, 7.92], [6.89, 8.55, 3.12], [6.69, 9.02, 0.8], [0.1, 9.99, 0.8], [9.27, 3.31, 8.49], [2.56, 2.97, 8.57], [2.13, 1.96, 4.74], [7.64, 3.12, 2.31], [8.71, 1.89, 0.12], [6.4, 1.9, 0.59], [1.0, 9.28, 8.97], [0.65, 4.1, 5.1], [9.72, 4.11, 2.63], [4.47, 9.15, 2.9], [8.36, 0.77, 2.32], [0.48, 7.38, 0.22], [8.72, 1.02, 7.97], [0.33, 8.07, 5.14], [4.53, 9.77, 6.78], [6.81, 0.33, 9.12], [2.43, 0.74, 7.76], [4.86, 3.62, 10.18], [4.08, 3.38, 4.45], [2.55, 0.82, 0.05], [8.38, 4.21, 4.68], [6.76, 2.11, 4.34], [2.2, 7.07, 8.83], [1.85, 3.52, 3.07], [8.77, 8.28, 1.52], [1.4, 5.58, 1.69], [4.95, 2.95, 2.38], [8.35, 0.49, 5.37], [2.71, 3.97, 6.29], [3.91, 7.39, 7.29], [0.26, 4.1, 0.12], [7.75, 4.8, 7.48], [6.28, 9.85, 4.84], [0.78, 0.4, 2.97], [7.88, 7.25, 7.49], [3.76, 7.77, 4.93], [0.98, 4.85, 7.82], [4.48, 5.53, 5.75], [2.58, 3.03, 0.93], [7.07, 6.66, 9.88], [7.8, 4.11, 0.03], [9.24, 5.82, 9.03], [2.77, 5.44, 4.08], [2.4, 8.78, 0.88]], "Fe": [[3.8, 5.09, 1.84], [0.64, 0.37, 5.57], [1.86, 6.35, 6.14], [0.41, 2.15, 1.55], [8.75, 8.58, 9.25], [9.63, 2.11, 4.06], [4.61, 1.43, 8.85], [5.94, 0.76, 2.53], [4.92, 7.48, 1.07], [8.99, 5.93, 1.23], [3.49, 9.06, 8.92], [4.4, 0.91, 4.51], [3.11, 1.08, 2.44], [4.66, 10.01, 0.6], [5.41, 6.71, 3.51], [0.28, 6.03, 3.79], [6.24, 5.13, 1.46], [5.82, 6.1, 7.63]]}}, "density": {"method": "The volume that VASP's r²SCAN gave after the learned potential's quench.", "known_error": "Against 31 measured amorphous metals it was 3% high on average, and its root-mean-square error in a change was 9%.", "g_per_cm3": 8.38}}